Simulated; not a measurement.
{"step": "Al(CH3)2Cl* + TiI4* → Al(CH3)2ClI* + TiI3*", "face": "Al₃Ti(110)", "about": "Part of a network of reactions for the thermal atomic layer deposition of Al3Ti on itself. The slab was cut from the crystal at rev-vdW-DF2's lattice (a = 3.833, c = 8.610 Å), and is 8.1 Å thick, with its lowest 57% of atoms held and Al outermost. In rev-vdW-DF2 it had the lowest surface energy of 23 endings of 9 low-index faces that aren't polar, each in its smallest cell, at chemical potentials midway between those of the film's equilibria with its two neighbouring solids. In rev-vdW-DF2's tests of this slab with Cl, CO and an adatom, a finer k-mesh than the energies' moved an energy of adsorption by up to 0.03 eV (1.9%), a wider cell (where the site was the same) by 0.007 eV (0.5%), and more held layers by 0.07 eV (4.5%), where the percentages are of those energies' mean size.", "method": "Plane-wave PAW DFT in our DFT code. rev-vdW-DF2 made the structures and vibrations, from starts that learned potentials proposed, and r²SCAN+rVV10, optB88-vdW and RPBE are single points on those structures. optB88-vdW is close kin to rev-vdW-DF2, so their agreement shows little, and RPBE has no dispersion, so it binds large fragments too weakly. A star marks what is adsorbed. Each fragment is alone in its cell on a clean face, where a film that grows is crowded and rough. Energies are electronic, with no zero-point energy unless they say so. The slab is Al66Ti18, with its lowest 48 atoms held, in a cell of 1.40 nm² by 25 Å, with a dipole correction. Its k-mesh is 2×2 shifted for structures and 3×3 shifted for energies, which are extrapolated from a Gaussian smearing of 0.2 eV. Each energy had a search for lower electronic states. rev-vdW-DF2's also tested for a magnet, and the other methods have spin only where it found one. Wavenumbers are with the slab held still, so by the reduced mass the stretch of a bond to one of its atoms is too low, by up to about half where that atom is much the lighter. Reactants and products are each at their lowest found, and apart, from runs that aren't among those timed here. For a metal complex that any cycle doses, a whole silane, H2, O2, O3 and N2O, that is only among the forms in which it lands from the gas. Atoms count as bonded within 1.22 times the sum of their covalent radii plus 0.1 Å, and hollows of different stacking aren't told apart.", "search": "The learned potential PET-MAD began 36 scans and 80 guesses with the bonds half made, and refined the lowest, which it also tried at 24 other places. Another learned potential climbed from 32 copies of the lowest tops. DFT tried 2 of the lowest paths, and a lower one may exist. Moves between sites and conformers are taken to be faster than the step. One calculator jumped between all these structures, which is the likely cause of any warning on its trajectory's energy.", "known_errors": ["Against 15 barriers of small molecules on Ru, Rh, Ir and NiAl, derived from measurements (three are those of functionals that match molecular beams, one of them RPBE), the mean absolute error was 0.41 eV (46% of the mean size) in rev-vdW-DF2, 0.50 (55%) in r²SCAN+rVV10, 0.35 (39%) in optB88-vdW and 0.16 (18%) in RPBE. On average rev-vdW-DF2 put the 7 from the gas 0.56 eV (77%) too low, the 5 splittings on the surface 0.29 eV (31%) too low and the 3 recombinations 0.28 eV (22%) too high. In rev-vdW-DF2, 29 differences between them of over 0.2 eV (0.87 on average) were 58% off, and 86% had the right sign. So rev-vdW-DF2 missed our pass mark (0.2 eV and 25%, with differences under 50% off and 85% right in sign). RPBE met it. Trends between faces are barely tested. No measured case had a halogen, a precursor or a large ligand, or was on Mo or a silicide.", "In all 26 whole reactions that were checked against tabulated enthalpies (of metal halides, carbonyls and RuO₄), all four methods put the way from the gaseous precursor to the film too far uphill, by a mean 1.6 to 1.9 eV a molecule (47% to 57% of the mean size). Their spread doesn't show this error, and how it's shared among the steps is unknown.", "A random 162 steps were searched again on PET-MAD alone, about three times as hard and from another seed. In rev-vdW-DF2 its top was over 0.1 eV lower (about 14% of a typical barrier) in 24, and that much higher in 11. Only 10 of the lower ones were converged saddles that lead to the products, and those were at most 0.5 eV lower.", "As a test of the program alone, VASP made r²SCAN+rVV10 single points on the same structures for 1099 steps of smaller fragments without spin. Its barriers differed from our DFT code's by a mean 0.004 eV (0.6% of their mean size), and by at most 0.03."], "outcome": "On the lowest proposed path DFT couldn't converge this step's saddle, so the barrier is only an estimate, which may be too high or too low. The top is no stationary point: DFT relaxed it with its reacting coordinates held where PET-MAD's path was highest, and with springs on any other bond within the adsorbate that was about to part. ", "reaction_energy_eV": {"rev-vdW-DF2": -0.07, "r²SCAN+rVV10": -0.01, "optB88-vdW": -0.18, "RPBE": -0.39, "range": "0.38 eV, 234% of their mean size (0.17 eV without RPBE)", "signs": "too near zero to tell"}, "in_rev-vdW-DF2": {"apart": {"Al(CH3)2Cl*": "Al to 4 Al and 1 Ti; Cl to 2 Al", "TiI4*": "Ti to 4 Al and 1 Ti; I to 1 Al (×4)", "Al(CH3)2ClI*": "Cl to 1 Al; I to 1 Al", "TiI3*": "Ti to 4 Al and 1 Ti; I to 1 Al (×2); I to 2 Al"}, "at_the_top": {"bonds_to_the_slab_Å": {"Al1–Al(s)": [2.67, 2.84], "Al1–Ti(s)": [2.83], "C2–Al(s)": [2.07], "Cl10–Al(s)": [2.37], "Ti11–Al(s)": [2.71, 2.88, 2.93, 2.95, 3.05], "I12–Al(s)": [2.74, 2.82], "I13–Al(s)": [2.87], "I14–Al(s)": [2.87, 2.96], "I15–Al(s)": [2.9]}, "own_bonds_Å": {"Al1–C2": 2.43, "Al1–C6": 1.97, "Al1–Cl10": 2.41, "Ti11–I13": 2.77, "Ti11–I14": 2.97, "Ti11–I15": 2.74}, "bader_charge_e": -2.45, "bader_charges_e": {"Al1": 1.27, "C2": -0.84, "C6": -0.7, "Cl10": -0.87, "Ti11": 1.12, "I12": -0.67, "I13": -0.6, "I14": -0.61, "I15": -0.59}, "work_function_eV": {"clean": 4.3, "with_it": 4.59}, "d_band_centre_of_the_bonded_atoms_when_clean_eV": 1.23, "moment_of_the_cell_μB": 0.89, "largest_move_of_a_slab_atom_Å": 0.18, "wavenumbers_cm-1": "11i 20 27 36 47 52 54 56 63 69 75 85 87 93 102 107 122 130 143 159 199 206 213 225 253 270 279 413 585 615 639 650 679 1173 1212 1371 1393 1396 1408 2873 2931 2958 3006 3018 3019", "structure_Å": "Al1 0.00 0.00 1.56; C2 1.37 1.89 2.23; H3 1.47 3.00 2.27; H4 2.33 1.49 2.57; H5 0.62 1.69 3.01; C6 0.61 -0.94 3.18; H7 0.51 -2.04 3.18; H8 0.06 -0.56 4.06; H9 1.67 -0.70 3.32; Cl10 -1.85 1.33 2.35; Ti11 -5.68 -4.71 1.48; I12 -2.77 -2.46 2.39; I13 -6.72 -2.61 2.96; I14 -8.08 -6.19 2.43; I15 -4.06 -6.37 2.94; Ti(s) -0.13 -0.32 -1.25; Al(s) 1.28 1.87 0.16; Al(s) -1.56 1.82 0.04; Al(s) -5.54 -4.65 -1.23; Al(s) -6.91 -2.43 0.10; Al(s) -4.17 -6.83 0.08; Al(s) -4.26 -2.47 0.00; Al(s) -6.82 -6.87 -0.06; Al(s) -1.44 -2.44 0.00; Al(s) -9.63 -6.84 -0.01"}}, "doubts": ["Some of these results are doubtful; see the notes after them."], "notes_on_the_results": {"doubts": ["TiI4* has a moment in r²SCAN+rVV10 that differs from rev-vdW-DF2's by over 2 μB, so that energy may include the slab's own magnetism."]}, "run_times": ["a search for a fragment's poses with the learned potential PET-MAD (94 atoms): 1,115 s on 16 vCPUs (Intel Xeon).", "a search for a step's saddles with the learned potential PET-MAD (99 atoms): 4,566 s on 16 vCPUs (AMD EPYC).", "rev-vdW-DF2 search for a saddle and its ends in our DFT code, with the learned potential PET-MAD choosing the steps (99 atoms): 1,374 s on 16 vCPUs (AMD EPYC).", "rev-vdW-DF2 relaxation of a slab in our DFT code (84 atoms): 22 s on 16 vCPUs (AMD EPYC).", "rev-vdW-DF2 single point on a slab in our DFT code, with a search for lower electronic states, 3 runs (84 to 99 atoms): 16 to 270 s each on 16 vCPUs (AMD EPYC).", "r²SCAN+rVV10 single point on a slab in our DFT code, with a search for lower electronic states, 2 runs (84 to 99 atoms): 87 to 1,157 s each on 16 vCPUs (AMD EPYC).", "optB88-vdW single point on a slab in our DFT code, with a search for lower electronic states, 2 runs (84 to 99 atoms): 23 to 216 s each on 16 vCPUs (AMD EPYC).", "RPBE single point on a slab in our DFT code, with a search for lower electronic states, 2 runs (84 to 99 atoms): 21 to 258 s each on 16 vCPUs (AMD EPYC).", "searches for saddles and their ends with a learned potential, and not DFT (99 atoms): 26 s on one shared H100.", "rev-vdW-DF2 force constants of an adsorbate by finite differences in our DFT code, 3 runs (99 atoms): 517 to 1,906 s each on 16 vCPUs (AMD EPYC, Intel Xeon)."]}